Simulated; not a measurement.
{"formula": "CrSe3", "space_group": "P2_1/c", "property": "band gap", "method": {"name": "HSE06, without phonons or spin–orbit coupling", "program": "dft", "known_error": "In our tests on 44 magnetic insulators of 3d metals, HSE06 missed the measured gap, mostly an edge of absorption, by 0.7 eV on average, and was usually too wide."}, "notes": ["HSE06's band edges were sought on its k-mesh, at points where the ground state's bands lie at or near their edges, and where its own levels pointed to a narrower gap. So a place that symmetry doesn't fix is usually taken from those bands, and is only rough.", "HSE06 can open a false gap in a magnetic chalcogenide, pnictide or intermetallic compound of V, Cr, Fe, Co or Ni that is really a metal, or make a real gap far too wide: in one of our tests three times the measured one.", "Coordinates of k are in the reciprocal axes of the conventional cell.", "The remaining notes are on the crystal's structure and ground state.", "r²SCAN+rVV10 can choose the wrong magnetic order, or give one to a crystal that really has none."], "caution": "The crystal's structure or ground state is in some doubt; see the notes after the results.", "structure": {"cell": {"a": 7.387, "b": 10.337, "c": 10.54, "beta": 117.99}, "sites": [["Cr", "4e", 0.0012, 0.0002, 0.1721], ["Cr", "4e", 0.0119, 0.2224, 0.5039], ["Se", "4e", 0.2265, 0.5901, 0.574], ["Se", "4e", 0.2149, 0.6121, 0.2333], ["Se", "4e", 0.2166, 0.6123, 0.909], ["Se", "4e", 0.2584, 0.1786, 0.927], ["Se", "4e", 0.2584, 0.1807, 0.2442], ["Se", "4e", 0.2874, 0.0458, 0.5948]], "relaxed_in": "r²SCAN+rVV10", "starting_structure": "a guess, made by putting other elements into another crystal's structure, and relaxing or resizing it with learned potentials"}, "values": {"band_gap_eV": 1.54, "gap_type": "indirect", "valence_top_at": "near k = (0.09, 0, −0.47)", "conduction_bottom_at": "near k = (0.32, 0.14, −0.02)", "least_direct_gap_eV": 1.71, "least_direct_gap_at": "near k = (0.25, 0.18, −0.03)"}, "ground_state": {"method": "r²SCAN+rVV10", "program": "dft", "energy_above_hull_meV_per_atom": 4, "band_gap_eV": 0.94, "magnetic_order": "antiferromagnetic"}, "notes_on_the_results": {"notes": ["The remaining notes are on the crystal's structure and ground state.", "Against the structure on which the magnetic orders were first compared, the lowest one's relaxation strains the crystal by up to 2.3% and shifts atoms by up to 0.10 Å."]}, "run_times": {"this_property": ["HSE06 single point with band energies (32 atoms, 12 k-points, bands at 12 k-points, spin-polarised): 2.4 min on 32 vCPUs (Intel Xeon)."]}}